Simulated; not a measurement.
{"formula": "TeS2O8", "space_group": "C2/m", "property": "Seebeck coefficient against doping and temperature", "of": {"carriers": "electrons"}, "method": {"name": "Boltzmann equation at a constant relaxation time, on HSE06's bands with spin–orbit coupling, as our own script fitted them to its levels and r²SCAN's", "program": "The DFT code and BoltzTraP2 26.3.1", "known_error": "In our only tests with gaps over 1 eV in r²SCAN, on three oxides and TiCoSb, whose gaps reach 2.2 eV, it fell short of all 14 measured coefficients, typically by a third."}, "notes": ["BoltzTraP2 interpolated the bands from 146 k-points that symmetry leaves distinct, and misses further points near the edges by about 1 meV.", "Each mass is that of one parabolic band with as many electrons and the same conductivity or Seebeck coefficient.", "The values without an axis are for grains of all orientations side by side. In so low a symmetry the axes are the conductivity's principal ones, which are found anew at each doping and temperature.", "While one sign of carrier conducts, the coefficient depends on how the relaxation time changes with energy, and not on its length. The second set of values has scattering in proportion to the density of states, which in doped crystals missed measurements by more, nearly always falling short, and sometimes had the wrong sign.", "The highest power factor is sought among the dopings of 10¹⁷ to 10²¹ per cm³ that give the coefficient the carriers' own sign, and leave the Fermi level within 0.5 eV of the gap.", "Doping only moves the Fermi level in the static crystal's bands, which is crude at 10²¹ per cm³. Phonon drag and polarons are left out, and whether the crystal can be so doped or so heated isn't calculated.", "The remaining notes are on the crystal's structure and ground state.", "The gap in r²SCAN+rVV10 is typically 20 to 30% too narrow, by our tests."], "structure": {"cell": {"a": 9.919, "b": 6.118, "c": 4.952, "beta": 103.39}, "sites": [["Te", "2a", 0, 0, 0], ["S", "4i", 0.2023, 0, 0.6743], ["O", "4i", 0.1683, 0, 0.3615], ["O", "4i", 0.349, 0, 0.7748], ["O", "8j", 0.1292, 0.1923, 0.7712]], "relaxed_in": "r²SCAN+rVV10", "starting_structure": "a calculated one from the Alexandria database"}, "values": {"net_doping_per_cm3": [1e+18, 1e+19, 1e+20, 1e+21], "seebeck_coefficient_microvolt_per_K": {"300 K": [-511, -315, -138, -40], "600 K": [-605, -408, -218, -77], "900 K": [-662, -464, -271, -107]}, "seebeck_coefficient_with_scattering_by_density_of_states_microvolt_per_K": {"300 K": [-458, -264, -97, -8], "600 K": [-548, -351, -164, -29], "900 K": [-600, -402, -210, -55]}, "seebeck_coefficient_by_axis_microvolt_per_K": {"best conducting": {"300 K": [-512, -316, -140, -45], "600 K": [-610, -413, -224, -87], "900 K": [-672, -474, -281, -120]}, "second": {"300 K": [-510, -314, -136, -33], "600 K": [-600, -402, -212, -63], "900 K": [-651, -453, -258, -88]}, "third": {"300 K": [-511, -315, -137, -35], "600 K": [-602, -405, -214, -67], "900 K": [-654, -456, -262, -93]}}, "conductivity_over_relaxation_time_1e18_per_ohm_m_s": {"300 K": [0.027, 0.27, 2.6, 21], "600 K": [0.025, 0.25, 2.5, 20], "900 K": [0.023, 0.23, 2.3, 19]}, "conductivity_over_relaxation_time_by_axis_1e18_per_ohm_m_s": {"best conducting": {"300 K": [0.04, 0.4, 3.9, 35], "600 K": [0.038, 0.38, 3.7, 34], "900 K": [0.036, 0.36, 3.6, 33]}, "second": {"300 K": [0.03, 0.3, 2.9, 21], "600 K": [0.028, 0.28, 2.7, 20], "900 K": [0.025, 0.25, 2.4, 18]}, "third": {"300 K": [0.011, 0.11, 1.1, 8.1], "600 K": [0.01, 0.1, 0.97, 7.6], "900 K": [0.009, 0.09, 0.88, 6.9]}}, "fermi_level_above_the_conduction_band_bottom_eV": {"300 K": [-0.09, -0.03, 0.06, 0.27], "600 K": [-0.23, -0.11, 0.02, 0.26], "900 K": [-0.4, -0.23, -0.04, 0.24]}, "conductivity_mass_in_electron_masses": {"300 K": [1.0, 1.0, 1.1, 1.3], "600 K": [1.1, 1.1, 1.1, 1.4], "900 K": [1.2, 1.2, 1.2, 1.5]}, "seebeck_mass_in_electron_masses": {"300 K": [1.1, 1.2, 1.2, 1.3], "600 K": [1.2, 1.2, 1.2, 1.3], "900 K": [1.2, 1.2, 1.2, 1.3]}, "highest_power_factor_over_relaxation_time_1e10_W_per_m_K2_s": {"300 K": 5.0, "600 K": 14, "900 K": 24}, "doping_at_that_power_factor_per_cm3": {"300 K": 1e+20, "600 K": 3e+20, "900 K": 5e+20}, "seebeck_coefficient_at_that_power_factor_microvolt_per_K": {"300 K": -130, "600 K": -132, "900 K": -145}, "gap_of_these_bands_eV": 3.03}, "ground_state": {"method": "r²SCAN+rVV10", "program": "dft", "energy_above_hull_meV_per_atom": 100, "magnetic_order": "none"}, "notes_on_the_results": {"notes": ["The bands are r²SCAN's, corrected by a fit to HSE06's own levels at 56 k-points. Near the edges the fit misses a point that is left out of it by about 1 meV, on average.", "The bands have a gap of 3.03 eV, against a gap of 2.22 eV in r²SCAN with spin–orbit coupling.", "Within 0.3 eV of their bottom, the conduction bands have minima at the zone-boundary point k = (0, 0, 0.5) (one valley). Here k is in the reciprocal axes of the conventional cell. Valleys with a barrier of under 15 meV between them count as one."]}, "run_times": {"this_property": ["r²SCAN single point, 2 runs (11 atoms): 8 s (64 k-points) and 15 s (297 k-points) on 4 vCPUs (AMD EPYC).", "r²SCAN single point with band energies (11 atoms, 64 k-points, bands at 146 k-points): 8 s on 16 vCPUs (AMD EPYC).", "r²SCAN single point with band energies (11 atoms, 64 k-points, bands at 39 k-points): 11 s on 4 vCPUs (AMD EPYC).", "r²SCAN+SOC single point with band energies, 4 runs (11 atoms, 64 k-points): from 5 s (bands at 14 k-points) to 20 s (bands at 84 k-points) on 16 vCPUs (Intel Xeon), summing to 52 s.", "Gaussian-process model of a hybrid's correction to the bands, 3 runs: 1 to 2 s each on 4 vCPUs (AMD EPYC), summing to 5 s.", "HSE06+SOC single point with band energies, 2 runs (11 atoms, 36 k-points, light settings): 51 s (bands at 23 k-points) and 55 s (bands at 19 k-points) on 16 vCPUs (Intel Xeon).", "BoltzTraP2, band interpolation and Boltzmann transport (11 atoms, 6 bands, 146 irreducible k-points): 6 s on 4 vCPUs (AMD EPYC).", "BoltzTraP2, band interpolation and search for valleys (11 atoms, 6 bands, 146 irreducible k-points): 3 s on 4 vCPUs (AMD EPYC).", "Together these used 47 vCPU-minutes."]}}